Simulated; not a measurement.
{"formula": "ScNiIrAl", "space_group": "F-43m", "property": "orbital make-up of the electronic states", "method": {"name": "r²SCAN, with Löwdin's projections of the states", "program": "our DFT code", "known_error": "In our tests on 61 crystals, our DFT code and VASP agreed within 0.05 eV on a centre and 1 point on a share nine times in ten, but another choice of orbitals often changes a share by 10 to 60% of itself, and typically moves a centre by 0.1 eV, or by 0.3 for an early metal's d and 0.7 for a metal's p."}, "notes": ["Our DFT code projects the states on free atoms' orbitals, made orthogonal by Löwdin's method, and our own script averages over energy, so counts and shares are approximate.", "A shell's centre is the mean energy of the middle 80% of its filled states, over all its element's atoms, and its marks are the means around their 10% and 90% points. Its count includes its share of the bonds, so a formally empty shell has one too.", "Energies are from the Fermi level, and states are counted down to −12 eV, or −17 for Sc 3d and Al 3p. A shell may have gaps between its marks, so its centre is a mean and needn't be a level. Weight in a distant band can pull a mark far out, and the centre too.", "Densities of states are of both spins, and are converged to about 5%, except beside narrow peaks and in dips. Those at the Fermi level are averaged over about 0.1 eV, so beside a steep edge they take in its tail.", "The rest of the states lies in shells that aren't named, such as most elements' outer s, or in no orbital, as between the atoms. Most metals' empty p shells aren't projected on, so their neighbours' counts and shares take in part of that weight.", "The d shell of Sc is wide enough to take in part of the neighbours' states, so its weight in the filled states and at the Fermi level can be too high.", "These states are calculated without spin–orbit coupling, which would split Ir 5d."], "caution": "The crystal's structure or ground state is in some doubt; see the notes after the results.", "structure": {"cell": {"a": 6.131}, "sites": [["Sc", "4a", 0, 0, 0], ["Ni", "4c", 0.25, 0.25, 0.25], ["Ir", "4d", 0.75, 0.75, 0.75], ["Al", "4b", 0.5, 0.5, 0.5]], "relaxed_in": "r²SCAN", "starting_structure": "a calculated one from the Alexandria database"}, "values": {"filled_shells": {"Sc 3d": {"electrons_per_atom": 2.0, "centre_eV": -2.97, "lower_mark_eV": -5.7, "upper_mark_eV": -0.7}, "Ni 3d": {"electrons_per_atom": 8.9, "centre_eV": -2.13, "lower_mark_eV": -3.5, "upper_mark_eV": -1.2}, "Ir 5d": {"electrons_per_atom": 8.1, "centre_eV": -3.23, "lower_mark_eV": -4.9, "upper_mark_eV": -1.6}, "Al 3p": {"electrons_per_atom": 2.4, "centre_eV": -3.76, "lower_mark_eV": -6.1, "upper_mark_eV": -0.9}}, "states_at_the_fermi_level_per_eV_per_atom": 0.59, "mean_states_per_eV_per_atom_in_ranges_from_the_fermi_level": {"−1.5 to 0 eV": 0.49, "−0.3 to 0 eV": 0.55, "0 to 0.3 eV": 0.51, "0 to 1.5 eV": 0.5}, "shares_at_the_fermi_level_percent": {"Ni 3d": 38, "Ir 5d": 19, "Sc 3d": 17, "Al 3p": 13, "the rest": 12}, "states_at_the_fermi_level_per_eV_per_atom_of_its_element": {"Sc 3d": 0.41, "Ni 3d": 0.9, "Ir 5d": 0.46, "Al 3p": 0.32}}, "ground_state": {"method": "r²SCAN", "program": "our DFT code", "energy_above_hull_meV_per_atom": 53, "magnetic_order": "ferromagnetic"}, "notes_on_the_results": {"notes": ["Within 1.5 eV of the Fermi level the density of states, per eV and atom and averaged over about 0.1 eV, is highest (1.16) at the lower end of that range. Within 1.5 eV of the Fermi level it is lowest (0.23) at −0.65 eV.", "The remaining notes are on the crystal's structure and ground state.", "DFT often gives a metal weak moments that the real one lacks, so this one's may not be real."]}, "run_times": {"this_property": ["Our DFT code, r²SCAN single point with density of states, 2 runs (4 atoms, 19×19×19 k-mesh for the density of states, spin-polarised): 85 s (15×15×15 k-mesh) and 1.8 min (10×10×10 k-mesh) on 4 vCPUs (AMD EPYC)."]}}